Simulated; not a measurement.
{"formula": "MgSiO3", "space_group": "C2/c", "property": "point defect", "of": {"defect": "interstitial Mg"}, "method": {"name": "HSE06 supercell at one k-point, with the atoms held where r²SCAN left them after a search in PBEsol, and corrected for its size", "program": "VASP 6.6.1, with our DFT code for the band gap and the permittivities, and pydefect 0.10.1 for the correction", "known_error": "This sort of defect wasn't checked systematically, but donors' levels deeper than 0.1 eV were 0.3 eV from measured ones on average, and anion vacancies' 0.5 eV."}, "notes": ["Charges from +2 to 0 were calculated, in a supercell of 80 atoms whose images lie 9.6 Å apart. There, at one mean-value k-point, away from Γ, VASP relaxed seven defect structures with PBEsol, and then, with r²SCAN, the best at each charge that the defect held. A relaxation stops, often at its first step in the second functional, once it is predicted to gain under 4 meV more in the first or 8 meV in the second, and that gain is counted. One that runs out of steps may have up to 50 meV left. The size correction (after Kumagai and Oba) uses a static permittivity of 6.1 to 8.3 by axis.", "Only its likeliest places were calculated, so a lower one may have been missed. Only the nearest neighbours are listed, so longer bonds may be left out.", "The remaining notes are on the crystal's structure and ground state.", "A real form can lie above another if it is made at high pressure or temperature. DFT can also misrank two forms, as r²SCAN puts rutile above anatase, and hcp Co above bcc.", "The gap in r²SCAN is typically 20 to 30% too narrow, by our tests."], "caution": "Some of these results are doubtful; see the notes after them.", "values": {"host_band_gap_eV": 6.64, "stable_charges": [2, 0], "further_charges_may_be_stable": true, "transition_levels": [{"charges": "+2/0", "above_valence_band_eV": 4.28, "below_conduction_band_eV": 2.36}]}, "structure": {"cell": {"a": 9.39, "b": 8.818, "c": 4.993, "beta": 102.45}, "sites": [["Mg", "4e", 0, 0.0958, 0.25], ["Mg", "4e", 0, 0.7286, 0.25], ["Si", "8f", 0.2017, 0.4095, 0.2853], ["O", "8f", 0.1211, 0.2656, 0.1322], ["O", "8f", 0.1218, 0.0916, 0.6408], ["O", "8f", 0.1469, 0.4419, 0.5785]], "relaxed_in": "r²SCAN", "starting_structure": "a calculated one from the Materials Project"}, "ground_state": {"method": "r²SCAN", "program": "our DFT code", "energy_above_hull_meV_per_atom": 9, "magnetic_order": "none"}, "notes_on_the_results": {"notes": ["VASP then ran HSE06 on three of the defect's structures and on the perfect cell, with the atoms held. Those are the states that were stable in r²SCAN or might become so, and the hybrid hasn't tested any other charge. The valence-band top is the perfect cell's highest level, moved by r²SCAN's step from its k-point to the true top, and the gap of 6.6 eV is HSE06's by our DFT code.", "As the Fermi level rises through the gap, the defect's charge goes from +2 to 0. (+2/0) lies 4.28 eV above the valence-band top and 2.36 eV below the conduction-band bottom. It takes more than one electron at once (negative U), and there the charge +1 lies 0.48 eV higher. No negative state was found to be stable in the gap.", "Counting from the valence-band top, the study from r²SCAN's energies, in the same gap, has (+2/0) at 4.28 eV.", "At a charge of +2, it has 4 O at 1.80 to 2.17 Å. At a charge of 0, it has 5 O at 1.87 to 2.27 Å, and one Si atom has moved 1.0 Å away from it.", "No run was made at a negative charge, since the search stops where PBEsol shows no level of the defect's own for more electrons, so such a state isn't ruled out.", "HSE06 often makes so wide a gap too narrow, by a few tenths of an eV or, in the widest, by over 2 eV, so levels may lie further from one edge or both than is given, and one just inside the true gap may be missed.", "The remaining notes are on the crystal's structure and ground state.", "The crystal lies 9 meV per atom above another structure of this formula, a measured one (COD 1548551) in space group P2_1/c."]}, "run_times": {"this_property": ["Our DFT code, r²SCAN single point (20 atoms, 48 k-points): 9 s on 4 vCPUs (AMD EPYC).", "Our DFT code, HSE06 single point with band energies (20 atoms, 36 k-points, bands at 1 k-point): 38 s on 16 vCPUs (AMD EPYC).", "Our DFT code, r²SCAN single point with band energies (20 atoms, 90 k-points, bands at 4 k-points): 12 s on 4 vCPUs (AMD EPYC).", "Our DFT code, r²SCAN DFPT Γ-point phonons, permittivity and Born charges with their ground state (20 atoms, 48 k-points, further k-points of its own for the field's response): 43 s on 16 vCPUs (AMD EPYC).", "pydefect, finite-size charge corrections, 9 runs: 2 to 3 s each on 4 vCPUs (AMD EPYC), summing to 25 s.", "Its runs, timed or not, include those on the perfect crystal, and the semilocal search for the defect's structures."]}}